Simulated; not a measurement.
{"formula": "BaMo2F8", "space_group": "Immm", "property": "refractive index and optical absorption", "method": {"name": "r²SCAN+U by independent particles, moved to HSE06's gap, without excitons, local fields, phonons or spin–orbit coupling", "program": "dft", "known_error": "We have no test on magnets, and in our tests on 54 other crystals with direct gaps over 1.2 eV, it missed the refractive index measured below the gap by 3% on average."}, "notes": ["In a magnet one shift for all transitions is crude, and those within an ion's own shell, which colour many such crystals, are missing.", "The onsets share the error of HSE06's gap. In our one test on a magnet of a 4d or 5d metal HSE06's gap was about 2 eV wider than the measured one, and in 44 magnetic insulators of 3d metals it missed by 0.7 eV on average.", "The remaining notes are on the crystal's structure and ground state.", "The gap in r²SCAN+U may be too narrow, but a U on Mo or W can also open a gap in a crystal that is really a metal.", "r²SCAN+U can choose the wrong magnetic order, or give one to a crystal that really has none."], "caution": "Some of these results are doubtful; see the notes after them.", "values": {"refractive_index_at_long_wavelengths": 1.64, "electronic_permittivity": 2.69, "refractive_index_at_589_nm": 1.66, "refractive_index_at_589_nm_by_polarisation": {"along a": 1.66, "along b": 1.62, "along c": 1.69}, "birefringence_at_long_wavelengths": 0.069, "birefringence_at_589_nm": 0.074, "abbe_number": 50, "onset_of_direct_absorption_at_1_per_μm_eV": 4.63, "onset_above_band_gap_eV": 0.41, "onset_of_direct_absorption_at_10_per_μm_eV": 5.14, "direct_absorption_at_589_nm_per_μm": 0, "efficiency_of_an_ideal_solar_cell_0.5_μm_thick_by_direct_absorption_percent": 0.0}, "structure": {"cell": {"a": 4.125, "b": 8.226, "c": 9.511}, "sites": [["Ba", "2a", 0, 0, 0], ["Mo", "4j", 0.5, 0, 0.3227], ["F", "4g", 0, 0.3431, 0], ["F", "4i", 0, 0, 0.3099], ["F", "8l", 0, 0.3472, 0.3434]], "relaxed_in": "r²SCAN+U (U = 2.7 eV on Mo)", "starting_structure": "a calculated one from the Alexandria database"}, "ground_state": {"method": "r²SCAN+U", "program": "dft", "energy_above_hull_meV_per_atom": 43, "magnetic_order": "antiferromagnetic"}, "notes_on_the_results": {"notes": ["Every transition is moved down by 0.10 eV, which makes the least direct gap 4.23 eV, as in HSE06. That is also its band gap.", "The transition across r²SCAN+U's least direct gap is weak: its Kane energy 2|p|²/m is 0.03 eV, as a mean over polarisations (0.08 along a, 0.00 along b and 0.00 along c). No transition at that point up to 3.0 eV higher has a mean Kane energy of 1 eV.", "Direct absorption that is under 1 per μm, but can still matter in a thick piece, begins at the least direct gap of 4.23 eV.", "Some polarisation reaches 1 per μm at 4.36 eV, and at 5.11 eV all of them do, a spread of 0.75 eV. By axis, it is first reached at 4.36 eV along a, 5.11 eV along b and 4.58 eV along c. In between, the strongest absorption falls back to 0.31 per μm, at 4.52 eV.", "Up to 11 eV, the mean ε₂, smoothed by 0.1 eV, has peaks of 0.68 at 5.2 eV, 3.2 at 9.1 eV and 4.1 at 10.1 eV.", "The order of its spins splits polarisations that the given structure makes alike, so the spread of the onsets is unsure, and the birefringence may owe something to that order.", "The remaining notes are on the crystal's structure and ground state.", "The crystal's relaxation began in space group C2/m with 11 atoms in the primitive cell, and ended within 0.03 Å of the higher symmetry of space group Immm.", "A U works against bonds between atoms of Mo or W, and favours moments in their place. In this crystal, atoms of Mo or W have moments, and their polyhedra share edges or faces. Not all such neighbours really bond. But if these do, their moments, their couplings and the gap may be false, and a form with shorter bonds may be more stable."]}, "run_times": {"this_property": ["HSE06 single point with band energies (22 atoms, 18 k-points, bands at 6 k-points, spin-polarised): 35 s on 16 vCPUs (AMD EPYC).", "PBEsol+U single point (22 atoms, 12 k-points, spin-polarised): 13 s on 4 vCPUs (AMD EPYC).", "HSE06 single point (22 atoms, 18 k-points, spin-polarised): 2.8 min on 16 vCPUs (AMD EPYC).", "r²SCAN+U single point with independent-particle optics (22 atoms, 144 k-points, 72-point k-mesh for the optics, 193 bands, k·p interpolation between the k-points, spin-polarised): 89 s on 16 vCPUs (AMD EPYC).", "r²SCAN+U single point with independent-particle optics (22 atoms, 144 k-points, 1 k-point for the optics, 69 empty bands, spin-polarised): 46 s on 16 vCPUs (AMD EPYC).", "Together these used 91 vCPU-minutes."]}}